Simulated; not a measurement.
{"formula": "Fe9Ga7O24", "space_group": "P1", "property": "electric field gradients and quadrupole couplings", "method": {"name": "r²SCAN+U (U = 2.5 eV on Fe)", "program": "dft", "known_error": "In our tests on 74 crystals, none a known magnet or with a U, 83 quadrupole couplings lay typically 10% from the measured ones, but small ones can be far off, and in four salts with nearly degenerate d orbitals Fe's Mössbauer splittings were mostly 1.6 to 3 times too large."}, "notes": ["The gradients are for atoms at rest. Vzz is the tensor's principal value of largest size. A coupling is the size of eQVzz/h, for the isotope's tabulated quadrupole moment Q (Stone, IAEA, INDC(NDS)-0833, 2021). A site's number counts its element's sites in the structure's order.", "The gradients are those of the magnetic state, whose order, uneven filling of the orbitals or slight distortion can give a site a gradient or an asymmetry that the structure's symmetry forbids. Where it makes a site's atoms differ, the largest is given. An NQR line leaves out the hyperfine field of that order, which would split it.", "The remaining notes are on the crystal's structure and ground state.", "In our tests on oxides, the gap in r²SCAN with a U missed measured ones by 0.5 eV on average, and was about as often too wide as too narrow.", "r²SCAN+U can choose the wrong magnetic order, or give one to a crystal that really has none."], "caution": "Some of these results are doubtful; see the notes after them.", "values": {"sites": {"Fe1": {"Vzz_1e21_V_per_m2": 1.86, "asymmetry": 0.97}, "Fe2": {"Vzz_1e21_V_per_m2": -5.67, "asymmetry": 0.5}, "Fe3": {"Vzz_1e21_V_per_m2": 3.64, "asymmetry": 0.64}, "Fe4": {"Vzz_1e21_V_per_m2": 2.82, "asymmetry": 0.46}, "Fe5": {"Vzz_1e21_V_per_m2": -1.41, "asymmetry": 1.0}, "Fe6": {"Vzz_1e21_V_per_m2": 2.76, "asymmetry": 0.62}, "Fe7": {"Vzz_1e21_V_per_m2": 3.28, "asymmetry": 0.71}, "Fe8": {"Vzz_1e21_V_per_m2": -1.61, "asymmetry": 0.5}, "Fe9": {"Vzz_1e21_V_per_m2": -6.73, "asymmetry": 0.37}, "Ga1": {"Vzz_1e21_V_per_m2": -2.56, "asymmetry": 0.59, "Vzz_axis": "at 24° to its shortest bond (to O)", "isotope": "69Ga", "quadrupole_coupling_size_MHz": 10.6, "highest_NQR_line_MHz": 5.59}, "Ga2": {"Vzz_1e21_V_per_m2": -2.57, "asymmetry": 0.62, "Vzz_axis": "at 28° to its shortest bond (to O)", "isotope": "69Ga", "quadrupole_coupling_size_MHz": 10.6, "highest_NQR_line_MHz": 5.65}, "Ga3": {"Vzz_1e21_V_per_m2": -5.26, "asymmetry": 0.35, "Vzz_axis": "towards a neighbouring O", "isotope": "69Ga", "quadrupole_coupling_size_MHz": 21.7, "highest_NQR_line_MHz": 11.1}, "Ga4": {"Vzz_1e21_V_per_m2": 2.55, "asymmetry": 0.68, "Vzz_axis": "at 25° to its shortest bond (to O)", "isotope": "69Ga", "quadrupole_coupling_size_MHz": 10.6, "highest_NQR_line_MHz": 5.67}, "Ga5": {"Vzz_1e21_V_per_m2": -5.84, "asymmetry": 0.35, "Vzz_axis": "towards a neighbouring O", "isotope": "69Ga", "quadrupole_coupling_size_MHz": 24.1, "highest_NQR_line_MHz": 12.3}, "Ga6": {"Vzz_1e21_V_per_m2": -2.55, "asymmetry": 0.79, "Vzz_axis": "at 29° to its shortest bond (to O)", "isotope": "69Ga", "quadrupole_coupling_size_MHz": 10.5, "highest_NQR_line_MHz": 5.79}, "Ga7": {"Vzz_1e21_V_per_m2": -2.74, "asymmetry": 0.24, "Vzz_axis": "at 20° to its shortest bond (to O)", "isotope": "69Ga", "quadrupole_coupling_size_MHz": 11.3, "highest_NQR_line_MHz": 5.71}, "O1": {"Vzz_1e21_V_per_m2": -4.64, "asymmetry": 0.65, "isotope": "17O", "quadrupole_coupling_size_MHz": 2.87, "highest_NQR_line_MHz": 0.804}, "O2": {"Vzz_1e21_V_per_m2": -5.18, "asymmetry": 0.49, "isotope": "17O", "quadrupole_coupling_size_MHz": 3.2, "highest_NQR_line_MHz": 0.921}, "O3": {"Vzz_1e21_V_per_m2": 4.51, "asymmetry": 0.17, "isotope": "17O", "quadrupole_coupling_size_MHz": 2.79, "highest_NQR_line_MHz": 0.833}, "O4": {"Vzz_1e21_V_per_m2": 3.65, "asymmetry": 0.22, "isotope": "17O", "quadrupole_coupling_size_MHz": 2.26, "highest_NQR_line_MHz": 0.67}, "O5": {"Vzz_1e21_V_per_m2": -9.23, "asymmetry": 0.26, "isotope": "17O", "quadrupole_coupling_size_MHz": 5.71, "highest_NQR_line_MHz": 1.69}, "O6": {"Vzz_1e21_V_per_m2": 4.5, "asymmetry": 0.56, "isotope": "17O", "quadrupole_coupling_size_MHz": 2.78, "highest_NQR_line_MHz": 0.793}, "O7": {"Vzz_1e21_V_per_m2": -9.53, "asymmetry": 0.27, "isotope": "17O", "quadrupole_coupling_size_MHz": 5.9, "highest_NQR_line_MHz": 1.74}, "O8": {"Vzz_1e21_V_per_m2": 4.37, "asymmetry": 0.15, "isotope": "17O", "quadrupole_coupling_size_MHz": 2.71, "highest_NQR_line_MHz": 0.808}, "O9": {"Vzz_1e21_V_per_m2": 3.0, "asymmetry": 0.62, "isotope": "17O", "quadrupole_coupling_size_MHz": 1.86, "highest_NQR_line_MHz": 0.524}, "O10": {"Vzz_1e21_V_per_m2": -7.74, "asymmetry": 0.66, "isotope": "17O", "quadrupole_coupling_size_MHz": 4.79, "highest_NQR_line_MHz": 1.34}, "O11": {"Vzz_1e21_V_per_m2": 4.19, "asymmetry": 0.42, "isotope": "17O", "quadrupole_coupling_size_MHz": 2.6, "highest_NQR_line_MHz": 0.754}, "O12": {"Vzz_1e21_V_per_m2": -6.35, "asymmetry": 0.33, "isotope": "17O", "quadrupole_coupling_size_MHz": 3.93, "highest_NQR_line_MHz": 1.16}, "O13": {"Vzz_1e21_V_per_m2": -5.15, "asymmetry": 0.49, "isotope": "17O", "quadrupole_coupling_size_MHz": 3.19, "highest_NQR_line_MHz": 0.917}, "O14": {"Vzz_1e21_V_per_m2": 4.31, "asymmetry": 0.34, "isotope": "17O", "quadrupole_coupling_size_MHz": 2.67, "highest_NQR_line_MHz": 0.783}, "O15": {"Vzz_1e21_V_per_m2": -6.1, "asymmetry": 0.43, "isotope": "17O", "quadrupole_coupling_size_MHz": 3.77, "highest_NQR_line_MHz": 1.09}, "O16": {"Vzz_1e21_V_per_m2": 2.4, "asymmetry": 0.55, "isotope": "17O", "quadrupole_coupling_size_MHz": 1.48, "highest_NQR_line_MHz": 0.423}, "O17": {"Vzz_1e21_V_per_m2": 4.27, "asymmetry": 0.51, "isotope": "17O", "quadrupole_coupling_size_MHz": 2.65, "highest_NQR_line_MHz": 0.759}, "O18": {"Vzz_1e21_V_per_m2": -9.44, "asymmetry": 0.28, "isotope": "17O", "quadrupole_coupling_size_MHz": 5.85, "highest_NQR_line_MHz": 1.73}, "O19": {"Vzz_1e21_V_per_m2": -9.27, "asymmetry": 0.26, "isotope": "17O", "quadrupole_coupling_size_MHz": 5.74, "highest_NQR_line_MHz": 1.7}, "O20": {"Vzz_1e21_V_per_m2": 4.44, "asymmetry": 0.47, "isotope": "17O", "quadrupole_coupling_size_MHz": 2.75, "highest_NQR_line_MHz": 0.793}, "O21": {"Vzz_1e21_V_per_m2": 3.68, "asymmetry": 0.37, "isotope": "17O", "quadrupole_coupling_size_MHz": 2.28, "highest_NQR_line_MHz": 0.667}, "O22": {"Vzz_1e21_V_per_m2": 4.28, "asymmetry": 0.1, "isotope": "17O", "quadrupole_coupling_size_MHz": 2.65, "highest_NQR_line_MHz": 0.793}, "O23": {"Vzz_1e21_V_per_m2": -6.34, "asymmetry": 0.32, "isotope": "17O", "quadrupole_coupling_size_MHz": 3.93, "highest_NQR_line_MHz": 1.16}, "O24": {"Vzz_1e21_V_per_m2": -4.73, "asymmetry": 0.6, "isotope": "17O", "quadrupole_coupling_size_MHz": 2.93, "highest_NQR_line_MHz": 0.828}}}, "structure": {"cell": {"a": 5.088, "b": 8.759, "c": 9.428, "alpha": 90.1, "beta": 89.91, "gamma": 89.89}, "sites": [["Fe", "1a", 0, 0, 0], ["Fe", "1a", 0.0003, 0.3118, 0.7744], ["Fe", "1a", 0.0127, 0.6869, 0.7866], ["Fe", "1a", 0.3675, 0.6206, 0.2853], ["Fe", "1a", 0.3817, 0.3052, 0.4987], ["Fe", "1a", 0.5132, 0.1169, 0.7877], ["Fe", "1a", 0.867, 0.1857, 0.2849], ["Fe", "1a", 0.882, 0.5001, 0.5005], ["Fe", "1a", 0.8811, 0.8132, 0.2746], ["Ga", "1a", 0.017, 1, 0.5806], ["Ga", "1a", 0.3675, 0.3058, 0.0823], ["Ga", "1a", 0.381, 0.9931, 0.2734], ["Ga", "1a", 0.4992, 0.8003, 0.9983], ["Ga", "1a", 0.5019, 0.4925, 0.7747], ["Ga", "1a", 0.5151, 0.8055, 0.5822], ["Ga", "1a", 0.866, 0.5007, 0.0801], ["O", "1a", 0.0332, 0.6497, 0.3815], ["O", "1a", 0.0353, 0.3209, 0.4106], ["O", "1a", 0.0432, 0.9925, 0.3842], ["O", "1a", 0.1725, 0.4771, 0.6569], ["O", "1a", 0.1752, 0.8222, 0.6424], ["O", "1a", 0.1822, 0.1411, 0.1506], ["O", "1a", 0.2039, 0.4833, 0.1426], ["O", "1a", 0.2084, 0.1624, 0.6493], ["O", "1a", 0.2234, 0.8287, 0.156], ["O", "1a", 0.3432, 0.6507, 0.8822], ["O", "1a", 0.3489, 0.3132, 0.8854], ["O", "1a", 0.3455, 0.9781, 0.9118], ["O", "1a", 0.5366, 0.4844, 0.4086], ["O", "1a", 0.5348, 0.8151, 0.3854], ["O", "1a", 0.5373, 0.1531, 0.3807], ["O", "1a", 0.6676, 0.3311, 0.6566], ["O", "1a", 0.673, 0.6657, 0.1448], ["O", "1a", 0.6779, 0.983, 0.6425], ["O", "1a", 0.7069, 0.3239, 0.1421], ["O", "1a", 0.7016, 0.6414, 0.6512], ["O", "1a", 0.7154, 0.9809, 0.1592], ["O", "1a", 0.8412, 0.4935, 0.8839], ["O", "1a", 0.8408, 0.8226, 0.9127], ["O", "1a", 0.8463, 0.1495, 0.8824]], "relaxed_in": "r²SCAN+U (U = 2.5 eV on Fe)", "starting_structure": "a calculated one from the Materials Project"}, "ground_state": {"method": "r²SCAN+U", "program": "dft", "energy_above_hull_meV_per_atom": 18, "magnetic_order": "antiferromagnetic"}, "notes_on_the_results": {"notes": ["By Löwdin's projections, Ga3's p orbital along the axis of Vzz holds 0.46 electrons, and the two across it 0.45 each on average; Ga5's p orbital along the axis of Vzz holds 0.47 electrons, and the two across it 0.45 each on average; Ga7's p orbital along the axis of Vzz holds 0.43 electrons, and the two across it 0.43 each on average. These counts move charge from anions to cations, so they compare only between sites with like neighbours, and to about 0.03 electron. In our tests an imbalance of under 0.2 electron followed the gradient poorly.", "Where the asymmetry is near 1, Vzz's sign and axis say little."]}, "run_times": {"this_property": ["r²SCAN+U single point with electric field gradients (80 atoms, 56 k-points, spin-polarised): 22 min on 16 vCPUs (AMD EPYC).", "r²SCAN+U single point (80 atoms, 56 k-points, spin-polarised): 13 min on 32 vCPUs (Intel Xeon).", "Together these used 13 vCPU-hours."]}}